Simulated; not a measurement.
{"property": "core-level binding energies and their shifts (XPS)", "surface": "amorphous Si₃N₄ with 4.3 NH₂ and 4.3 NH per nm²", "species": "MeCHO (acetaldehyde), adsorbed whole. Its O is bonded to 1 Si of the surface; 1 of its C is bonded to 1 N of the surface.", "structure_from": "r²SCAN+rVV10 in our DFT code relaxed it, after a search with a learned potential. It's the lowest structure found in which the adsorbate stays whole, but the search also met a lower product of a reaction. In that functional it lies at -0.77 eV from the clean slab and the free adsorbate.", "series": ["Core levels after adsorption of aldehydes and ketones on amorphous Si₃N₄ with 4.3 NH₂ and 4.3 NH per nm², changing the groups on the carbonyl"], "slab": "The slab was cut from a glass that learned NEP potentials quenched from the melt, and that r²SCAN+rVV10 relaxed to zero stress. Its lower part is held, and the cut bonds there are capped with H. The learned PET-MAD-S 1.6 annealed both the glass and the slab's top, and r²SCAN+rVV10 then chose among several forms. Here its cell has 31 Si, 46 N, 32 H, 2 C and O in all, on 1.16 nm², which makes 0.86 of the added species per nm². This is one patch of 1.2 nm² of one glass, whose sites differ from each other and from other patches'. Its top has tetrahedra that share an edge, which may be unusually reactive. The clean face is metastable, as a rearranged form of a slab of 105 atoms lies about 2.9 eV lower in r²SCAN+rVV10.", "definition": "A binding energy is the energy that takes one electron out of that atom's core shell, with the other electrons relaxed and the nuclei held, as in the main line of an X-ray photoelectron spectrum (XPS). It counts from the clean face's vacuum level, with the substrate's own lines held where they are on the clean face, as spectra are aligned in practice. A measured spectrum counts from the sample's Fermi level, and so lies several eV lower, so it's the distances between the lines here, the substrate's included, that compare with one. A shift is this line less the other, so that a positive one is a higher binding energy. Its initial-state part is the change in the depth of the shell's Kohn–Sham level without a hole, and its final-state part is the rest, which is negative where the hole is better screened. Satellites, multiplets and vibrations are left out.", "method": "Plane-wave PAW DFT in VASP 6.6.1, in r²SCAN, HSE06 and PBEsol, all on that one structure, with a cutoff of 450 eV, real-space projectors, Gaussian smearing of 0.05 eV, the Γ point, and the Coulomb kernel cut off across the vacuum. The PAW files are Si_GW, N_GW, H, C and O. Each energy is the difference of two self-consistent total energies, with and without the hole (ΔSCF). The hole is spherical and has no spin, and the rest of the core is frozen. The runs have no spin. The electron leaves the slab. Our own classical correction turns the thin slab, with a hole in every cell, into a thick solid with one hole. It treats the hole as a charge in a layered dielectric (after Komsa and Pasquarello, Phys. Rev. Lett. 110, 095505, 2013), whose permittivity is the slab's own answer to a field in r²SCAN. With a hole the bands' fillings are held, with few or no empty bands, so VASP's warnings of too few bands and of their order are expected. The energy is minimised until a step gains under 3 meV, or for at most 16 steps (twice, if those still gain over 30), in PBEsol from the ground state's orbitals, and then in each other functional from the last one's. That aims at the state which grows out of the ground state, though where the hole pulls an empty level down, electrons can drift into it. Charges are Bader's, from critic2, and count the hole's own. They're only a rough guide to a shift, since a hole makes its atom's basin swell, and the border between two atoms of one element moves easily. So a species' gain of Bader electrons overstates what the hole draws from the slab, most of all where its atom is bonded to the surface. A bond here is a distance within about 0.4 Å of the sum of two covalent radii.", "scale": "The calculation gives only differences, so each functional is made to match one measured line of each element, which no shift depends on: O 1s at 539.9 eV in H2O gas (as given by Ozaki et al., 2016); C 1s at 290.84 eV in CH4 gas (as given by Wang and Chong, 2025); Si 2p3/2 at 107.1 eV in SiH4 gas (our estimate from the 107.3 eV that Ozaki et al., 2016 give for Si 2p, which we take for the doublet's centre); N 1s at 405.52 eV in NH3 gas (as given by Jana and Herbert, 2023).", "known_errors": "Our lab check was on OH, water and small molecules on oxides, half of them on TiO₂. r²SCAN missed 14 measured shifts between two lines of one element in one sample by 0.30 eV on average, or 11% of their mean size (HSE06 by 0.31 eV and PBEsol by 0.29 eV), and by 1.1 at most, and had the right sign in 14 of the 14 of 0.2 eV or more. It missed 4 distances between lines of unlike elements by 0.34 eV on average, or 0.16% (HSE06 by 0.26 eV and PBEsol by 0.53 eV), and by 0.5 at most. That met our own marks. It had no case like this one, with such a species on this sort of substrate, so these values' errors may be larger. On the molecules by which we chose the PAW files, r²SCAN's shifts differed on average from those of all-electron PySCF, whose whole core relaxes, by 0.03 eV for O (2%; 8 molecules; 0.05 eV in the final-state part alone), 0.05 eV for C (1%; 10 molecules; 0.03 eV in the final-state part alone), 0.18 eV for Si (7%; 6 molecules; 0.11 eV in the final-state part alone) and 0.04 eV for N (1%; 8 molecules; 0.02 eV in the final-state part alone). In tests on a few insulators and semiconductors, a line moved by 0.03 eV on average and 0.16 at most with the holes twice as far apart, at the same coverage (21 holes, in PBEsol); by 0.03 eV on average and 0.10 at most with a thicker slab (9 holes, in PBEsol); by 0.01 eV on average and 0.08 at most with a finer k-mesh (15 holes, in PBEsol); by 0.03 eV on average and 0.13 at most with a cutoff of 600 eV and exact projectors (9 holes, in r²SCAN). Between our thin slabs of one compound, the distance of the substrate's own lines from each other varies by up to about 0.4 eV (0.7 in SrTiO₃). No shift of a surface species from a free molecule was checked against measurements, and such a one also has the error of the face's vacuum level. The lines are for this coverage, and include the field of the species in the other cells. In three PBEsol tests outside metals, a quarter of the coverage moved a line by 0.14 to 0.37 eV, or 14 to 27% of the species' change to the vacuum level. A line also depends on its structure: bonds 0.02 Å shorter moved one molecule's Hf 4f by 0.22 eV.", "substrate": {"about": "Its own lines are of a hole on one atom near the clean slab's middle, which is only 5 Å under its outermost atoms, moved by their initial-state shifts to the mean of that element's atoms there.", "binding_energy_eV": {"Si 2p3/2": {"r²SCAN": 105.23, "HSE06": 105.27, "PBEsol": 105.11}, "N 1s": {"r²SCAN": 401.02, "HSE06": 401.07, "PBEsol": 401.17}}, "standard_deviation_of_those_atoms'_levels_in_r²SCAN_eV": {"Si": 0.29, "N": 0.36}, "electronic_permittivity_in_the_slab's_middle_in_r²SCAN": 4.1, "change_of_the_vacuum_level_from_the_clean_face's_in_r²SCAN_eV": 0.09}, "lines": [{"line": "O 1s", "atom": "O1", "which_is": "O in MeCHO, bonded to C, and to Si of the surface", "atoms_like_it_with_itself": 1, "bond_lengths_ang": {"C": [1.39], "surface Si": [1.76]}, "height_over_the_clean_face's_outermost_heavy_atom_ang": -0.3, "binding_energy_eV": {"r²SCAN": 535.04, "HSE06": 535.02, "PBEsol": 535.14}, "shifts": [{"from": "free MeCHO's O bonded to C", "eV": {"r²SCAN": -3.41, "HSE06": -3.44, "PBEsol": -3.42}, "initial-state_part_in_r²SCAN_eV": -1.61, "final-state_part_in_r²SCAN_eV": -1.8}], "in_r²SCAN": {"bader_charge_without_and_with_the_hole_e": [-1.34, -0.77], "species'_gain_of_bader_electrons_with_the_hole": 0.31, "correction_for_the_hole's_images_already_included_eV": 2.42}}, {"line": "C 1s", "atom": "C2", "which_is": "C in MeCHO, bonded to H, O and C, and to N of the surface", "atoms_like_it_with_itself": 1, "bond_lengths_ang": {"H": [1.09], "O": [1.39], "C": [1.51], "surface N": [1.53]}, "height_over_the_clean_face's_outermost_heavy_atom_ang": 0.0, "binding_energy_eV": {"r²SCAN": 291.09, "HSE06": 291.18, "PBEsol": 291.06}, "shifts": [{"from": "free MeCHO's C bonded to H, O and C", "eV": {"r²SCAN": -2.97, "HSE06": -2.99, "PBEsol": -2.96}, "initial-state_part_in_r²SCAN_eV": -0.73, "final-state_part_in_r²SCAN_eV": -2.24}], "in_r²SCAN": {"bader_charge_without_and_with_the_hole_e": [0.82, -0.25], "species'_gain_of_bader_electrons_with_the_hole": 0.64, "correction_for_the_hole's_images_already_included_eV": 2.45}}, {"line": "C 1s", "atom": "C3", "which_is": "C in MeCHO, bonded to 3 H and C", "atoms_like_it_with_itself": 1, "bond_lengths_ang": {"H": [1.09, 1.09, 1.09], "C": [1.51]}, "height_over_the_clean_face's_outermost_heavy_atom_ang": 0.6, "binding_energy_eV": {"r²SCAN": 289.21, "HSE06": 289.23, "PBEsol": 289.18}, "shifts": [{"from": "free MeCHO's C bonded to 3 H and C", "eV": {"r²SCAN": -2.26, "HSE06": -2.27, "PBEsol": -2.3}, "initial-state_part_in_r²SCAN_eV": -0.78, "final-state_part_in_r²SCAN_eV": -1.48}], "in_r²SCAN": {"bader_charge_without_and_with_the_hole_e": [-0.04, -1.11], "species'_gain_of_bader_electrons_with_the_hole": 0.24, "correction_for_the_hole's_images_already_included_eV": 2.6}}, {"line": "Si 2p3/2", "atom": "Si4", "which_is": "surface Si bonded to 4 N, and to O of the species", "atoms_like_it_with_itself": 1, "bond_lengths_ang": {"N": [1.75, 1.78, 1.89, 1.92], "species O": [1.76]}, "height_over_the_clean_face's_outermost_heavy_atom_ang": -1.7, "binding_energy_eV": {"r²SCAN": 105.4, "HSE06": 105.44, "PBEsol": 105.25}, "shifts": [{"from": "the substrate's own line", "eV": {"r²SCAN": 0.17, "HSE06": 0.17, "PBEsol": 0.14}, "initial-state_part_in_r²SCAN_eV": 0.14, "final-state_part_in_r²SCAN_eV": 0.03}], "in_r²SCAN": {"bader_charge_without_and_with_the_hole_e": [3.08, 2.93], "correction_for_the_hole's_images_already_included_eV": 2.26}}, {"line": "N 1s", "atom": "N5", "which_is": "surface N bonded to 3 Si, and to C of the species", "atoms_like_it_with_itself": 1, "bond_lengths_ang": {"Si": [1.85, 1.88, 1.92], "species C": [1.53]}, "height_over_the_clean_face's_outermost_heavy_atom_ang": -1.4, "binding_energy_eV": {"r²SCAN": 402.62, "HSE06": 402.73, "PBEsol": 402.74}, "shifts": [{"from": "the substrate's own line", "eV": {"r²SCAN": 1.6, "HSE06": 1.65, "PBEsol": 1.57}, "initial-state_part_in_r²SCAN_eV": 1.75, "final-state_part_in_r²SCAN_eV": -0.15}], "in_r²SCAN": {"bader_charge_without_and_with_the_hole_e": [-1.93, -1.55], "correction_for_the_hole's_images_already_included_eV": 2.31}}], "agreement_of_the_functionals": {"shifts_whose_sign_they_agree_on": 5, "shifts_whose_sign_they_disagree_on": 0, "their_mean_span": "0.04 eV, or 2% of the shifts' mean size"}, "clean_face's_top_atoms'_binding_energies_in_r²SCAN_eV": ["N bonded to 2 H and Si, 1.0 Å deep: 402.50", "Si bonded to 4 N, 2.6 Å deep: 105.38", "N bonded to H and 2 Si, 2.2 Å deep: 401.38", "N bonded to 3 Si, 3.2 Å deep: 400.43", "N bonded to 3 Si, 3.0 Å deep: 401.13"], "structure": {"about": "In Å, with z along the outward normal. The atoms with lines are numbered, and the rest of the species and the slab's nearest atoms follow.", "cell_ang": [[10.728, 0.0, 0.0], [0.593, 10.854, 0.0], [0.0, 0.0, 21.0]], "atoms": ["O1 0.00 0.00 0.00", "C2 0.02 1.37 0.23", "C3 1.31 1.90 0.82", "Si4 -1.04 0.10 -1.42", "N5 -0.30 1.85 -1.19", "H 2.18 1.71 0.20", "H 1.47 1.42 1.79", "H 1.22 2.98 0.99", "H -0.80 1.69 0.88", "N -2.52 -0.37 -0.62", "N -0.22 -1.12 -2.44", "Si -1.42 3.32 -1.35", "Si 1.14 1.66 -2.38", "N -2.22 0.63 -2.79", "H 2.35 0.04 -1.10", "N -1.72 3.76 0.27", "H -2.49 3.35 0.77", "H -2.51 -0.99 0.17", "H 2.78 4.51 -0.13", "Si -3.35 -0.47 -2.12", "N 0.12 1.54 -3.75", "H 4.61 1.62 -0.88", "N 2.02 0.24 -2.04", "N -0.43 4.56 -2.03", "N 2.08 3.08 -2.37", "Si -1.31 -1.97 -3.49", "N -2.90 3.18 -2.31", "N -2.89 -1.98 -2.86", "Si 1.43 -1.11 -2.97", "N 4.74 2.20 -1.69", "H -1.67 4.76 0.44", "Si 1.00 4.27 -2.98", "Si 3.80 3.58 -2.06"]}, "run_times": ["the ground state of a slab in VASP, in PBEsol and then r²SCAN and then HSE06, with its answer to a field (112 atoms): 563 s on 16 vCPUs (AMD EPYC).", "a core hole of a slab in VASP, in PBEsol and then r²SCAN and then HSE06, 5 runs (112 atoms): 311 to 574 s each on 16 vCPUs (AMD EPYC, Intel Xeon)."]}